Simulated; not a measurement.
{"formula": "Y2Te5", "space_group": "Cmcm", "property": "Bader charges", "method": {"name": "r²SCAN+rVV10, with Bader's analysis of the density", "program": "our DFT code", "known_error": "In our tests on over 100 crystals, our DFT code's and VASP's mean charges of an element differed by 0.01 e in the median, and by about 0.3 e at most, in perchlorates, where our DFT code's match a calculation with all the electrons."}, "notes": ["Sites are numbered by element in the order of the structure's list, and are given only where an element's atoms differ by 0.05 e or more.", "A Bader charge is not an oxidation state: in a salt it's usually smaller, and in an alloy it also counts how the atoms share the space.", "Our own script averages the atoms' charges, and gives any maximum of the density on a bond between two like atoms of a non-metal or metalloid to those atoms.", "Electrons between the atoms, as in an electride, count as an atom's unless the density has a maximum there.", "The values leave out spin–orbit coupling."], "structure": {"cell": {"a": 4.364, "b": 43.56, "c": 4.352}, "sites": [["Y", "4c", 0, 0.099, 0.25], ["Y", "4c", 0, 0.3072, 0.25], ["Te", "4c", 0, 0.1732, 0.25], ["Te", "4c", 0, 0.379, 0.25], ["Te", "4c", 0, 0.5429, 0.25], ["Te", "4c", 0, 0.7502, 0.25], ["Te", "4c", 0, 0.9572, 0.25]], "relaxed_in": "r²SCAN+rVV10", "starting_structure": "a calculated one, made by putting other elements into a structure from the Materials Project or the Crystallography Open Database and relaxing it with the learned potential PET-OMat"}, "values": {"mean_charges_e": {"Y": 1.82, "Te": -0.73}, "charges_of_unlike_sites_e": {"Te1": -1.21, "Te2": -1.22, "Te3": -0.33, "Te4": -0.55, "Te5": -0.33}, "mean_basin_volumes_Å3": {"Y": 16.3, "Te": 34.8}}, "ground_state": {"method": "r²SCAN+rVV10", "program": "our DFT code", "energy_above_hull_meV_per_atom": 12, "magnetic_order": "none"}, "run_times": {"this_property": ["Our DFT code, r²SCAN+rVV10 single point with Bader charges (14 atoms, 240 k-points): 20 s on 16 vCPUs (AMD EPYC)."]}}